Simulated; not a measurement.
{"material": "amorphous Si₉₀Ba₁₀ oxynitride with 71% N", "family": "silicate glasses and oxynitrides", "design": {"base": "Si", "second": "Ba", "second_percent": 10, "third": null, "third_percent": 0, "fourth": null, "fourth_percent": 0, "nitrogen": 71}, "nominal_atomic_percent": {"Ba": 4.16, "N": 41.44, "O": 16.93, "Si": 37.47}, "method": "One cell of this glass, which learned potentials quenched from the melt and DFT then relaxed. One cell's values scatter about the glass's. Springs kept the hot anions from pairing. So fast a quench leaves more disorder than a real glass has, and the composition may really crystallise or unmix. VASP then calculated the cells in r²SCAN+rVV10 at one k-point, without spin. A cell counts as relaxed if no force is over 0.15 eV/Å. A learned potential proposes how the ions follow a strain or a field, and directions in which it slides are pinned. That can leave one cell's modulus a fifth too high. The moduli are Voigt's averages, an upper bound. Neighbours are counted within 1.32 times the cation's usual distance to its three nearest anions, and their means are over the cations. The mean bond length averages each kind of bond's median. The formation energy is from the elements' crystals and molecules, whose runs had their own cutoff and k-meshes, with no correction. The electrons' responses are plain r²SCAN's. The spectrum is of independent electrons on a finer mesh, with the empty bands raised by HSE06's shift. Tauc's line is fitted where α is 30,000 to 200,000 per cm, and no gap is given where it ends well below the cells' lowest transitions. The index is at 633 nm, from ε∞ in a finite field, with that spectrum's dispersion.", "check_against_measurements": {"summary": "Against measurements on dense films and bulk glasses of oxides and oxynitrides, this method's mean error, and its root-mean-square error in a change, were: density 1% low and 5% (45 cases); Young's modulus 18% low and 21% (29 cases); index 1% high and 3% (34 cases); dielectric constant κ 3% low and 37% (76 cases); Tauc gap 13% low and 23% (31 cases, and 1 with no value). Over amorphous materials of all sorts, they were 1% high and 2% for 50 bond lengths, and 1% high and 13% for 53 coordination numbers. No formation energy or thermal conductivity was compared.", "properties": {"density": {"bar": "met", "least_change_taken_as_resolved": "12%"}, "Young's modulus": {"bar": "missed, with an error in a change of 21% (23% among films), against a bar of 11% and 64% for predicting no change", "least_change_taken_as_resolved": "26%"}, "refractive index": {"bar": "missed, with an error in a change of 4.1% among films, against a bar of 3.5% and 19% for predicting no change", "least_change_taken_as_resolved": "7%"}, "dielectric constant κ": {"bar": "missed, with an error in a change of 37% (45% among films), against a bar of 15% and 90% for predicting no change", "least_change_taken_as_resolved": "45%"}, "Tauc gap": {"bar": "missed, with an error in a change of 23%, against a bar of 9% and 39% for predicting no change", "least_change_taken_as_resolved": "26%"}, "mean bond length": {"bar": "missed, with an error in a change of 2.7% among films, against a bar of 2% and 22% for predicting no change", "least_change_taken_as_resolved": "4%"}, "mean coordination number": {"bar": "missed, with an error in a change of 13% (15% among films), against a bar of 10% and 69% for predicting no change", "least_change_taken_as_resolved": "17%"}}}, "atoms_in_the_cell": {"Ba": 4, "N": 42, "O": 17, "Si": 38}, "density_g_per_cm3": 3.127, "youngs_modulus_gpa": 131.905, "mean_coordination": 4.19, "mean_bond_length_angstrom": 1.878, "formation_energy_ev_per_atom": -1.563, "static_dielectric_constant": 8.826, "refractive_index": 1.869, "tauc_gap_ev": 4.097, "bulk_modulus_gpa": 93.265, "shear_modulus_gpa": 52.166, "electronic_dielectric_constant": 3.399, "hse06_gap_between_levels_at_gamma_ev": 3.299, "failures": [], "structure_from_the_learned_potential": {"cubic_cell_side_angstrom": 10.959, "positions_angstrom": {"Ba": [[6.4, 9.152, 4.797], [10.605, 7.559, 5.377], [4.283, 6.309, 2.647], [0.947, 5.446, 0.54]], "N": [[5.105, 4.651, 8.748], [3.999, 1.127, 3.513], [9.41, 9.461, 10.143], [6.222, 4.385, 2.708], [8.696, 10.307, 5.451], [8.194, 3.66, 8.697], [2.135, 10.135, 2.266], [2.34, 9.781, 10.373], [2.195, 10.571, 4.888], [6.527, 2.079, 4.44], [7.935, 4.49, 4.821], [6.637, 1.675, 1.601], [4.329, 5.958, 6.172], [6.439, 2.997, 7.033], [9.059, 7.834, 7.666], [1.463, 2.237, 4.113], [8.845, 5.97, 3.013], [6.94, 5.944, 7.636], [5.419, 10.391, 8.753], [8.771, 3.013, 2.67], [2.902, 3.551, 2.09], [8.071, 10.466, 2.692], [7.072, 10.326, 0.029], [3.956, 3.277, 4.872], [8.863, 6.083, 9.847], [8.67, 2.181, 6.437], [9.04, 1.159, 0.392], [10.78, 10.79, 3.687], [4.713, 7.637, 7.996], [10.824, 1.021, 6.182], [7.0, 8.107, 9.502], [0.578, 8.843, 8.399], [2.049, 7.569, 6.617], [7.608, 3.702, 0.261], [2.803, 4.077, 7.532], [4.531, 0.662, 6.263], [2.74, 10.67, 7.804], [10.309, 3.686, 5.017], [10.588, 8.276, 2.519], [0.282, 10.723, 0.911], [1.698, 4.828, 5.442], [8.121, 0.498, 8.158]], "O": [[2.715, 1.306, 0.474], [0.645, 5.893, 8.015], [0.278, 0.331, 9.351], [2.323, 7.188, 9.493], [8.12, 7.929, 1.17], [9.995, 3.754, 0.033], [6.409, 6.846, 3.907], [4.826, 3.005, 0.184], [0.145, 4.605, 2.998], [4.085, 9.007, 5.943], [2.57, 7.386, 1.049], [2.73, 3.704, 10.219], [4.549, 8.327, 10.542], [4.41, 9.345, 3.373], [4.103, 1.998, 8.724], [0.116, 3.455, 7.51], [6.578, 1.702, 9.706]], "Si": [[0.841, 3.839, 4.287], [3.237, 10.405, 6.171], [1.513, 10.225, 8.93], [10.177, 0.043, 10.633], [7.749, 2.19, 7.973], [9.911, 8.726, 8.717], [1.986, 10.834, 0.724], [1.45, 7.348, 8.126], [8.686, 4.478, 10.129], [3.723, 3.593, 8.869], [5.39, 8.657, 9.18], [3.677, 7.565, 6.597], [8.958, 2.813, 0.958], [5.228, 6.061, 7.689], [4.282, 0.564, 8.014], [3.375, 4.497, 5.915], [6.87, 0.096, 9.413], [6.935, 2.86, 2.874], [1.229, 4.596, 7.175], [4.865, 1.755, 4.919], [7.702, 0.363, 1.308], [3.056, 2.577, 3.468], [0.866, 0.708, 4.768], [7.998, 6.898, 8.639], [2.931, 8.184, 10.691], [9.408, 4.325, 3.666], [6.708, 4.316, 8.108], [7.148, 5.466, 3.611], [0.4, 9.829, 2.356], [6.358, 2.597, 0.185], [10.31, 2.671, 6.317], [3.307, 10.47, 3.433], [7.885, 8.834, 10.773], [7.355, 3.073, 5.562], [9.119, 10.692, 3.894], [9.121, 0.454, 6.591], [3.264, 2.849, 0.624], [9.242, 7.391, 2.199]]}}, "structure_relaxed_by_dft": {"cubic_cell_side_angstrom": 10.956, "positions_angstrom": {"Ba": [[6.386, 9.157, 4.788], [10.619, 7.442, 5.383], [4.262, 6.31, 2.657], [0.955, 5.444, 0.512]], "N": [[5.101, 4.653, 8.747], [4.007, 1.123, 3.515], [9.406, 9.445, 10.138], [6.212, 4.375, 2.714], [8.683, 10.297, 5.451], [8.193, 3.669, 8.693], [2.127, 10.158, 2.268], [2.348, 9.786, 10.369], [2.193, 10.574, 4.88], [6.537, 2.064, 4.445], [7.923, 4.476, 4.826], [6.636, 1.669, 1.599], [4.333, 5.961, 6.178], [6.428, 2.989, 7.043], [9.068, 7.829, 7.653], [1.466, 2.248, 4.106], [8.834, 5.967, 3.035], [6.935, 5.943, 7.634], [5.42, 10.392, 8.755], [8.767, 3.011, 2.666], [2.903, 3.563, 2.096], [8.07, 10.449, 2.69], [7.067, 10.316, 0.027], [3.965, 3.271, 4.873], [8.874, 6.088, 9.835], [8.668, 2.185, 6.435], [9.036, 1.149, 0.393], [10.773, 10.826, 3.671], [4.711, 7.65, 7.991], [10.821, 1.022, 6.18], [7.002, 8.105, 9.49], [0.589, 8.84, 8.398], [2.057, 7.581, 6.602], [7.613, 3.694, 0.255], [2.806, 4.075, 7.524], [4.527, 0.666, 6.265], [2.734, 10.682, 7.799], [10.311, 3.713, 5.027], [10.571, 8.286, 2.568], [0.274, 10.687, 0.898], [1.71, 4.83, 5.436], [8.128, 0.5, 8.161]], "O": [[2.684, 1.324, 0.47], [0.65, 5.9, 8.007], [0.273, 0.33, 9.344], [2.333, 7.193, 9.486], [8.121, 7.931, 1.169], [10.0, 3.751, 0.032], [6.406, 6.846, 3.914], [4.819, 2.993, 0.177], [0.142, 4.61, 2.986], [4.09, 9.017, 5.935], [2.548, 7.396, 1.055], [2.726, 3.716, 10.216], [4.555, 8.321, 10.549], [4.4, 9.328, 3.361], [4.103, 1.998, 8.726], [0.122, 3.454, 7.511], [6.587, 1.704, 9.708]], "Si": [[0.841, 3.849, 4.28], [3.227, 10.408, 6.167], [1.514, 10.226, 8.927], [10.164, 0.03, 10.626], [7.748, 2.193, 7.984], [9.924, 8.703, 8.721], [1.976, 10.835, 0.72], [1.464, 7.353, 8.114], [8.692, 4.479, 10.125], [3.722, 3.593, 8.865], [5.392, 8.66, 9.184], [3.687, 7.57, 6.584], [8.962, 2.802, 0.957], [5.226, 6.071, 7.697], [4.282, 0.566, 8.012], [3.386, 4.498, 5.91], [6.875, 0.093, 9.412], [6.932, 2.85, 2.877], [1.234, 4.595, 7.171], [4.874, 1.75, 4.921], [7.694, 0.35, 1.311], [3.066, 2.573, 3.466], [0.867, 0.724, 4.759], [7.998, 6.895, 8.624], [2.933, 8.191, 10.692], [9.4, 4.318, 3.664], [6.705, 4.317, 8.107], [7.133, 5.456, 3.619], [0.396, 9.835, 2.367], [6.356, 2.596, 0.189], [10.313, 2.674, 6.314], [3.306, 10.467, 3.428], [7.882, 8.827, 10.766], [7.344, 3.066, 5.574], [9.122, 10.671, 3.893], [9.112, 0.459, 6.579], [3.256, 2.858, 0.626], [9.226, 7.396, 2.222]]}}, "run_times": ["melt and quench on the learned potential PET-MAD-S 1.6 (with VASP's single points, to correct its pressure), 6 runs (98 to 101 atoms): 6,258 to 6,778 s each on 4 vCPUs (AMD EPYC).", "r²SCAN+rVV10 relaxation in VASP, 6 runs (98 to 101 atoms): 233 to 662 s each on 16 vCPUs (AMD EPYC, Intel Xeon).", "r²SCAN response to a field in VASP, 4 runs (98 to 101 atoms): 668 to 1,296 s each on 16 vCPUs (AMD EPYC, Intel Xeon).", "r²SCAN+rVV10 force constants in VASP, 4 runs (98 to 101 atoms): 380 to 764 s each on 16 vCPUs (AMD EPYC, Intel Xeon).", "r²SCAN+rVV10 elastic constants in VASP, 6 runs (98 to 101 atoms): 618 to 1,226 s each on 16 vCPUs (AMD EPYC, Intel Xeon).", "HSE06 levels in VASP, 4 runs (98 to 101 atoms): 155 to 262 s each on 16 vCPUs (AMD EPYC).", "r²SCAN optical spectrum in VASP, 4 runs (98 to 101 atoms): 501 to 914 s each on 16 vCPUs (AMD EPYC, Intel Xeon)."]}